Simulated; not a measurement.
{"formula": "Au14SnGe", "space_group": "Amm2", "property": "electric field gradients and quadrupole couplings", "method": {"name": "r²SCAN", "program": "dft", "known_error": "In our tests on 74 crystals, 83 quadrupole couplings of various elements lay typically 10% from the measured ones, and within 25% four times in five, though small ones can be far off."}, "notes": ["Spin–orbit coupling is left out, which can move the gradients at and beside Au and Sn. In our tests it moved some heavy elements' by next to nothing, and Bi's in Bi₂Se₃ by over half."], "caution": "Some of these results are doubtful; see the notes after them.", "values": {"sites": null}, "structure": {"cell": {"a": 9.589, "b": 5.923, "c": 10.103}, "sites": [["Au", "2a", 0, 0, 0], ["Au", "2a", 0, 0, 0.5003], ["Au", "4c", 0.2479, 0, 0.1676], ["Au", "4c", 0.251, 0, 0.6668], ["Au", "4d", 0, 0.2488, 0.7487], ["Au", "4e", 0.5, 0.2477, 0.2513], ["Au", "8f", 0.2474, 0.2481, 0.4171], ["Sn", "2b", 0.5, 0, 0.9985], ["Ge", "2b", 0.5, 0, 0.5041]], "relaxed_in": "r²SCAN", "starting_structure": "a calculated one from the Alexandria database"}, "ground_state": {"method": "r²SCAN", "program": "dft", "energy_above_hull_meV_per_atom": 65, "magnetic_order": "none"}, "notes_on_the_results": {"notes": ["The gradients are for atoms at rest. Vzz is the tensor's principal value of largest size, in 10²¹ V/m², and η its asymmetry. C_Q is the size of eQVzz/h, for ¹⁹⁷Au, which has spin 3/2 and Q = +547 mb (Stone, IAEA, INDC(NDS)-0833, 2021). A site's number counts its element's sites in the structure's order. None is given as a value, since a gradient at Au didn't settle.", "The gradient at Au1 didn't settle, since its Vzz of about −0.81 changes by 0.51 on a coarser mesh of k-points.", "The gradient at Au2 didn't settle, since its Vzz of about +0.58 changes by 0.36 on a coarser mesh of k-points.", "At Au3, Vzz = +4.61 towards a neighbouring Sn and η = 0.72, so ¹⁹⁷Au has C_Q = 60.9 MHz and its NQR line at 33.0 MHz. A coarser mesh of k-points changes it by 7%.", "At Au4, Vzz = +4.71 towards a neighbouring Ge and η = 0.54, so ¹⁹⁷Au has C_Q = 62.2 MHz and its NQR line at 32.6 MHz. A coarser mesh of k-points changes it by 6%.", "At Au5, Vzz = −1.33 at 21° to its shortest bond (to Au) and η = 0.09, so ¹⁹⁷Au has C_Q = 17.6 MHz and its NQR line at 8.80 MHz. A coarser mesh of k-points changes it by 19%.", "At Au6, Vzz = +9.02 along c and η = 0.79, so ¹⁹⁷Au has C_Q = 119 MHz and its NQR line at 65.6 MHz. A coarser mesh of k-points changes it by 8%.", "At Au7, Vzz = +5.45 at 52° to its shortest bond (to Au) and η = 0.79, so ¹⁹⁷Au has C_Q = 72.0 MHz and its NQR line at 39.6 MHz.", "By Löwdin's projections, Au4's d orbitals hold 9.77 electrons, and dxy + dx²−y² − (dxz + dyz)/2 − dz² is +0.02, with z along the axis of Vzz; Au6's d orbitals hold 9.72 electrons, and dxy + dx²−y² − (dxz + dyz)/2 − dz² is +0.05, with z along the axis of Vzz; Au7's d orbitals hold 9.75 electrons, and dxy + dx²−y² − (dxz + dyz)/2 − dz² is +0.02, with z along the axis of Vzz. These counts move charge from anions to cations, so they compare only between sites with like neighbours, and to about 0.03 electron. A positive imbalance makes Vzz more positive, but uneven p orbitals, which aren't counted, often outweigh it.", "Vzz at other sites: Sn −1.05 (with η = 0.92, so of unsure sign), Ge −1.36. Vzz at Sn is unsure, since it changes much with the k-points.", "At another element's site that isn't called unsure, a coarser mesh of k-points may change the gradient by up to a quarter, or by 0.04 × 10²¹ V/m² where it is small."]}, "run_times": {"this_property": ["r²SCAN single point with electric field gradients, 2 runs (16 atoms, 800 eV cutoff): 64 s (336 k-points) and 3.5 min (640 k-points) on 16 vCPUs.", "r²SCAN single point (16 atoms, 864 k-points): 88 s on 16 vCPUs (Intel Xeon).", "Together these used 97 vCPU-minutes."]}}